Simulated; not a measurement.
{"formula": "Co2Ni5Pd", "space_group": "Pbam", "property": "electric field gradients and quadrupole couplings", "method": {"name": "r²SCAN", "program": "our DFT code", "known_error": "In our tests on 74 crystals, none a known magnet or with a U, 83 quadrupole couplings lay typically 10% from the measured ones, but small ones can be far off, and in four salts with nearly degenerate d orbitals Fe's Mössbauer splittings were mostly 1.6 to 3 times too large."}, "notes": ["The gradients are for atoms at rest. Vzz is the tensor's principal value of largest size. A coupling is the size of eQVzz/h, for the isotope's tabulated quadrupole moment Q (Stone, IAEA, INDC(NDS)-0833, 2021). A site's number counts its element's sites in the structure's order.", "The gradient at Pd is what is left of large parts that cancel. In our repeats of gradients over 0.3 × 10²¹ V/m² that passed our other checks, our DFT code's and VASP's sizes differed by over a quarter at 3 of 36 sites of Pd and 12 of 55 of Pt.", "The gradients are those of the magnetic state, whose order, uneven filling of the orbitals or slight distortion can give a site a gradient or an asymmetry that the structure's symmetry forbids. Where it makes a site's atoms differ, the largest is given. An NQR line leaves out the hyperfine field of that order, which would split it.", "The remaining notes are on the crystal's structure and ground state.", "r²SCAN puts the magnetic metals Cr, Fe and Co too low in energy beside many of their compounds, so one that has been made can seem unstable, most of all where that element is among its competing phases.", "r²SCAN can give a metal moments that are too large, or that the real one lacks, and can choose the wrong order."], "caution": "Some of these results are doubtful; see the notes after them.", "structure": {"cell": {"a": 5.053, "b": 10.08, "c": 3.546}, "sites": [["Co", "4g", 0.2409, 0.1294, 0], ["Ni", "2b", 0, 0, 0.5], ["Ni", "4g", 0.2435, 0.8707, 0], ["Ni", "4h", -0.0011, 0.2458, 0.5], ["Pd", "2d", 0, 0.5, 0.5]], "relaxed_in": "r²SCAN", "starting_structure": "a calculated one from the Alexandria database"}, "values": {"sites": {"Co": {"Vzz_1e21_V_per_m2": 1.18, "asymmetry": 0.27, "Vzz_axis": "at 43° to its shortest bond (to Ni)", "isotope": "59Co", "quadrupole_coupling_size_MHz": 12.0, "highest_NQR_line_MHz": 2.54}, "Ni1": {"Vzz_1e21_V_per_m2": 1.34, "asymmetry": 0.75, "isotope": "61Ni", "quadrupole_coupling_size_MHz": 5.27, "highest_NQR_line_MHz": 2.87}, "Ni2": {"Vzz_1e21_V_per_m2": 1.28, "asymmetry": 0.98, "isotope": "61Ni", "quadrupole_coupling_size_MHz": 5.03, "highest_NQR_line_MHz": 2.89}, "Ni3": {"Vzz_1e21_V_per_m2": 1.65, "asymmetry": 0.23, "isotope": "61Ni", "quadrupole_coupling_size_MHz": 6.48, "highest_NQR_line_MHz": 3.27}, "Pd": {"Vzz_1e21_V_per_m2": -0.75, "asymmetry": 0.95, "isotope": "105Pd", "quadrupole_coupling_size_MHz": 12.0, "highest_NQR_line_MHz": 3.19}}}, "ground_state": {"method": "r²SCAN", "program": "our DFT code", "energy_above_hull_meV_per_atom": 57, "magnetic_order": "ferromagnetic"}, "notes_on_the_results": {"notes": ["The gradient at Ni1, Ni2 and Ni3 is less sure than the known error says. In our repeats of gradients over 0.3 × 10²¹ V/m² that passed our other checks, our DFT code's and VASP's sizes differed by over a quarter at 17 of 48 sites of Ni and 12 of 44 of Ir, against 4% of all others.", "At Ni1, Ni2, Ni3 and Pd, a coarser mesh of k-points may change the gradient by up to a quarter, or by 0.04 × 10²¹ V/m² where it is small.", "Where the asymmetry is near 1, Vzz's sign and axis say little."]}, "run_times": {"this_property": ["Our DFT code, r²SCAN single point with electric field gradients, with its SCF unconverged, 4 runs (16 atoms, spin-polarised): from 6.8 min (512 k-points) to 13 min (1,080 k-points) on 16 vCPUs, summing to 39 min.", "Our DFT code, r²SCAN single point with electric field gradients, 2 runs (16 atoms, spin-polarised): 9.3 min (512 k-points) and 11 min (1,080 k-points) on 32 vCPUs (Intel Xeon).", "Our DFT code, r²SCAN single point, with its SCF unconverged (16 atoms, 512 k-points, spin-polarised): 2.8 min on 16 vCPUs (AMD EPYC).", "Our DFT code, r²SCAN single point (16 atoms, 512 k-points, spin-polarised): 8.6 min on 32 vCPUs (Intel Xeon).", "Together these used 27 vCPU-hours."]}}